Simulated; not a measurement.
{"formula": "Ba3Y2WO9", "space_group": "P-3m1", "property": "Seebeck coefficient against doping and temperature", "of": {"carriers": "electrons"}, "method": {"name": "Boltzmann equation at a constant relaxation time, on HSE06's bands with spin–orbit coupling, as our own script fitted them to its levels and r²SCAN's", "program": "The DFT code and BoltzTraP2 26.3.1", "known_error": "In our only tests with gaps over 1 eV in r²SCAN, on three oxides and TiCoSb, whose gaps reach 2.2 eV, it fell short of all 14 measured coefficients, typically by a third."}, "notes": ["BoltzTraP2 interpolated the bands from 106 k-points that symmetry leaves distinct, and misses further points near the edges by about 1 meV.", "Each mass is that of one parabolic band with as many electrons and the same conductivity or Seebeck coefficient.", "The values without an axis are for grains of all orientations side by side.", "While one sign of carrier conducts, the coefficient depends on how the relaxation time changes with energy, and not on its length. The second set of values has scattering in proportion to the density of states, which in doped crystals missed measurements by more, nearly always falling short, and sometimes had the wrong sign.", "The highest power factor is sought among the dopings of 10¹⁷ to 10²¹ per cm³ that give the coefficient the carriers' own sign, and leave the Fermi level within 0.5 eV of the gap.", "Doping only moves the Fermi level in the static crystal's bands, which is crude at 10²¹ per cm³. Phonon drag and polarons are left out, and whether the crystal can be so doped or so heated isn't calculated.", "The remaining notes are on the crystal's structure and ground state.", "The gap in r²SCAN is typically 20 to 30% too narrow, by our tests."], "values": {"net_doping_per_cm3": [1e+18, 1e+19, 1e+20, 1e+21], "seebeck_coefficient_microvolt_per_K": {"300 K": [-556, -365, -221, -108], "600 K": [-722, -524, -332, -153], "900 K": [-768, -570, -373, -179]}, "seebeck_coefficient_with_scattering_by_density_of_states_microvolt_per_K": {"300 K": [-429, -236, -72, -50], "600 K": [-578, -381, -195, -79], "900 K": [-666, -468, -276, -118]}, "seebeck_coefficient_by_axis_microvolt_per_K": {"a": {"300 K": [-556, -366, -222, -111], "600 K": [-727, -529, -337, -158], "900 K": [-774, -576, -379, -185]}, "c": {"300 K": [-555, -364, -217, -99], "600 K": [-707, -510, -317, -134], "900 K": [-747, -549, -351, -154]}}, "conductivity_over_relaxation_time_1e18_per_ohm_m_s": {"300 K": [0.024, 0.24, 2.2, 19], "600 K": [0.019, 0.19, 1.8, 16], "900 K": [0.015, 0.15, 1.5, 14]}, "conductivity_over_relaxation_time_by_axis_1e18_per_ohm_m_s": {"a": {"300 K": [0.027, 0.27, 2.4, 22], "600 K": [0.021, 0.21, 2.1, 19], "900 K": [0.018, 0.18, 1.8, 16]}, "c": {"300 K": [0.019, 0.19, 1.7, 14], "600 K": [0.014, 0.14, 1.3, 11], "900 K": [0.01, 0.1, 1.0, 8.6]}}, "fermi_level_above_the_conduction_band_bottom_eV": {"300 K": [-0.09, -0.03, 0.05, 0.15], "600 K": [-0.27, -0.15, -0.03, 0.12], "900 K": [-0.48, -0.3, -0.12, 0.08]}, "conductivity_mass_in_electron_masses": {"300 K": [1.2, 1.2, 1.3, 1.4], "600 K": [1.5, 1.5, 1.5, 1.7], "900 K": [1.8, 1.8, 1.9, 2.0]}, "seebeck_mass_in_electron_masses": {"300 K": [1.6, 1.7, 2.5, 4.0], "600 K": [2.9, 3.0, 3.1, 3.1], "900 K": [2.8, 2.8, 2.8, 2.7]}, "highest_power_factor_over_relaxation_time_1e10_W_per_m_K2_s": {"300 K": 24, "600 K": 39, "900 K": 44}, "doping_at_that_power_factor_per_cm3": {"300 K": 7e+20, "600 K": 8e+20, "900 K": 9e+20}, "seebeck_coefficient_at_that_power_factor_microvolt_per_K": {"300 K": -128, "600 K": -171, "900 K": -185}, "gap_of_these_bands_eV": 3.82}, "structure": {"cell": {"a": 6.041, "c": 7.373}, "sites": [["Ba", "1a", 0, 0, 0], ["Ba", "2d", "1/3", "2/3", 0.3137], ["Y", "2d", "1/3", "2/3", 0.8285], ["W", "1b", 0, 0, 0.5], ["O", "3e", 0.5, 0, 0], ["O", "6i", 0.1511, 0.8489, 0.6496]], "relaxed_in": "r²SCAN", "starting_structure": "a guess, made by putting other elements into another crystal's structure, and relaxing or resizing it with learned potentials"}, "ground_state": {"method": "r²SCAN", "program": "dft", "energy_above_hull_meV_per_atom": 0, "magnetic_order": "none"}, "notes_on_the_results": {"notes": ["The bands are r²SCAN's, corrected by a fit to HSE06's own levels at 36 k-points. Near the edges the fit misses a point that is left out of it by about 2 meV, on average.", "The bands have a gap of 3.82 eV, against a gap of 2.87 eV in r²SCAN with spin–orbit coupling.", "Within 0.3 eV of their bottom, the conduction bands have minima at Γ (one valley) and at Γ (one valley, 0.15 eV higher)."]}, "run_times": {"this_property": ["r²SCAN+SOC single point with band energies, 4 runs (15 atoms, 36 k-points): from 9 s (bands at 6 k-points) to 36 s (bands at 107 k-points) on 16 vCPUs (AMD EPYC), summing to 69 s.", "r²SCAN+SOC single point with band energies (15 atoms, 36 k-points, bands at 3 k-points): 13 s on 4 vCPUs (AMD EPYC).", "Gaussian-process model of a hybrid's correction to the bands, 3 runs: 1 to 2 s each on 4 vCPUs (AMD EPYC), summing to 5 s.", "HSE06+SOC single point with band energies, 2 runs (15 atoms, 18 k-points, light settings): 1.7 min (bands at 12 k-points) and 2.7 min (bands at 18 k-points) on 16 vCPUs (AMD EPYC).", "BoltzTraP2, band interpolation and Boltzmann transport (15 atoms, 12 bands, 106 irreducible k-points): 4 s on 4 vCPUs (AMD EPYC).", "BoltzTraP2, band interpolation and search for valleys (15 atoms, 12 bands, 106 irreducible k-points): 2 s on 4 vCPUs (AMD EPYC).", "Together these used 90 vCPU-minutes."]}}